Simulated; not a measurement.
{"formula": "Ag2CuSbSe4", "space_group": "I-42m", "property": "lattice thermal conductivity", "of": {"temperature_K": 300}, "method": {"name": "the phonons' Boltzmann equation with three-phonon, four-phonon and isotope scattering but none by electrons, and wave-like tunnelling between branches, on forces from r²SCAN+rVV10", "program": "The DFT code, phono3py 4.13 and FourPhonon 1.3, with our own scripts for the force constants", "known_error": "In our tests near 300 K, some in PBEsol, crystals that were too anharmonic for this method or had imaginary modes came out at 0.3 to 4 times the measured value."}, "notes": ["Ag and Cu are ordered here on sites with like surroundings, over which a real sample may mix them at random. The conductivity is the ordered model's. Scattering by disorder is left out, so the disordered alloy's may be several times lower, above all where it mixes unlike masses.", "The supercells' electrons are smeared by 0.2 eV, which weakens any anomaly that comes from the Fermi surface.", "Wavevectors q are in the reciprocal axes of the conventional cell.", "The values leave out spin–orbit coupling.", "The remaining notes are on the crystal's structure and ground state.", "r²SCAN+rVV10 puts Cu's and Ag's filled d levels too high, so such a compound's gap is typically 0.6 to 1.1 eV too narrow, and can close."], "caution": "Some of these results are doubtful; see the notes after them.", "structure": {"cell": {"a": 5.709, "c": 12.429}, "sites": [["Ag", "4d", 0, 0.5, 0.25], ["Cu", "2a", 0, 0, 0], ["Sb", "2b", 0, 0, 0.5], ["Se", "8i", 0.2373, 0.2373, 0.1165]], "relaxed_in": "r²SCAN+rVV10", "starting_structure": "a calculated one from the Alexandria database"}, "values": {"conductivity_W_per_m_K": null}, "ground_state": {"method": "r²SCAN+rVV10", "program": "dft", "energy_above_hull_meV_per_atom": 58, "magnetic_order": "none"}, "notes_on_the_results": {"notes": ["The conductivity isn't settled, since at 300 K the calculated widths of its phonons are on average 9.2% of their frequencies, and we trust this perturbation theory only up to 8%. The fitted force constants give no imaginary phonon.", "The solution itself came to 0.59 W/(m K), as a mean over directions. That and the figures below may be far off, and count as no values. In our tests, crystals that were too anharmonic mostly came out at 0.4 to 0.9 times their measured conductivities, but CuI at 4 times. The force constants were fitted to the forces in 140 randomly displaced supercells, without the long-range forces of Born charges, which need a gap.", "By direction, the solution came to 0.63 W/(m K) in the plane of a and b, and 0.51 along c.", "In r²SCAN+rVV10 the crystal has no gap, or one of under 0.1 eV. Heat that electrons carry, which is most of a good metal's, is left out, and so is their scattering of phonons. In our test, InAs, InSb and black phosphorus, whose calculated gaps are under 0.1 eV, came within 13% of their measured conductivities. Cu, TiC and θ-TaN came within 15% of the lattice's part in published calculations that have that scattering, but W was 4 times as high. Al was about 2 to 3.5 times as high as published even without it. TiN, HfN, TaC and NbC, which were checked for their high values, were 4 to 9 times as high as published lattice parts.", "The heat capacity is 1.58 MJ/(m³ K). In displacements as large as classical thermal motion's, the cubic forces are 27% of the harmonic ones. The strongest bonds set that figure, which says little of a loosely held atom. Over all the modes, most of which carry little heat, the phonons' widths are on average 9.2% of their frequencies. Four-phonon collisions make 31% of the scattering of those that carry the heat.", "Half of the heat is carried by phonons below 26 cm⁻¹, and nine tenths below 81, in a spectrum that reaches 222 and whose widest gap runs from 129 to 142. Half is carried by free paths of over 5.3 nm, in modes that hold 1.2% of the heat capacity. Half is carried by phonons that are faster than 1.4 km/s, and half by those that live longer than 4.2 ps. These medians follow whichever modes still carry the heat, so more scattering can raise them.", "By frequency, in steps of 20 cm⁻¹ from zero, the shares of the heat are 39, 23, 15, 11, 6 and 2%, with 3% above 120. By branch, counted from the lowest at each wavevector, the first 6 carry 16, 23, 19, 2, 4 and 4%, and the other 18 together 32%.", "These are the 8 modes with the largest shares of the heat on this mesh of 1,210 wavevectors, each with its number of equivalent wavevectors, its frequency, speed and lifetime, and their joint share: branch 2 at q = (1/11, 0, 0), ×4, 10 cm⁻¹, 1.8 km/s, 61 ps, 5.2%; branch 3 at q = (1/11, 0, 0), ×4, 18 cm⁻¹, 3.2 km/s, 18 ps, 5.2%; branch 3 at q = (0, 0, 1/5), ×2, 20 cm⁻¹, 3.6 km/s, 22 ps, 4.1%; branch 1 at q = (1/11, 0, 1/5), ×8, 9 cm⁻¹, 1.1 km/s, 60 ps, 3.7%; branch 1 at q = (1/11, 1/11, 0), ×4, 8 cm⁻¹, 1.1 km/s, 100 ps, 2.8%; branch 3 at q = (1/11, 0, 1/5), ×8, 26 cm⁻¹, 3.0 km/s, 5.6 ps, 2.4%; branch 2 at q = (1/11, 1/11, 0), ×4, 13 cm⁻¹, 1.7 km/s, 30 ps, 2.1%; branch 1 at q = (1/11, 0, 0), ×4, 8 cm⁻¹, 1.5 km/s, 32 ps, 1.9%. The modes nearest Γ also stand for the longer waves that the mesh misses, so their shares, and those of the lowest frequencies, depend on the mesh. The four-phonon rates are sampled at random, so the lifetime and share of a mode that is scattered mostly that way can be far off.", "It would be 39% higher without four-phonon scattering, the same with one isotope of each element, and the same by relaxation times, which treat every collision as resisting the flow. Tunnelling between modes gives 24% of it, or 0.14 W/(m K), which is left out of the shares of the heat above. Our own correction for the longest sound waves, which phono3py's mesh samples poorly, gives 10% of the conductivity. In grains of 100 nm, whose walls scatter every phonon, it is 0.50 W/(m K), or 85% as much. Of the heat in those grains, tunnelling aside, half is carried below 34 cm⁻¹ and nine tenths below 85, and the lowest three branches carry 51%. With the bulk crystal's tunnelling, the conductivity within such a grain is 0.54 W/(m K) along a, 0.54 along b and 0.44 along c. Tunnelling isn't calculated again for the mean values without four-phonon scattering, with one isotope of each element and in grains, but is held at 0.14 W/(m K).", "By the fitted force constants, the lowest optical mode at Γ is 34 cm⁻¹, moving the atoms mostly perpendicular to c, with 43% of its kinetic energy on Ag, 30% on Se and 17% on Cu; and the lowest mode of the waves that double the cell, at the zone-boundary point q = (0, 0, 1), is 17 cm⁻¹, with 66% of its kinetic energy on Ag and 34% on Se. Under 40 cm⁻¹ the fit can be off by tens of cm⁻¹, and can hide a weak instability.", "At 300 K its phonons are strongly damped. Heat then also shifts their frequencies, which is left out, and can change the value by a third or more.", "In its harmonic spectrum, by frozen waves, a mode at Γ or on the zone's boundary is too soft, beside the calculation's noise, to be sure of its frequency or that it's real."]}, "run_times": {"this_property": ["Drawing of randomly displaced supercells: 2 s on 4 vCPUs (Intel Xeon).", "r²SCAN+rVV10 single point, 110 runs: from 35 s (24 atoms, 32 k-points) to 8.6 min (40 atoms, 30 k-points) on 4 vCPUs, summing to 3.5 h.", "r²SCAN+rVV10 single point, 5 runs: from 3 s (40 atoms, 20 k-points) to 4 s (32 atoms, 32 k-points) on one H100 GPU, summing to 18 s.", "r²SCAN+rVV10 single point, 29 runs: from 14 s (24 atoms, 36 k-points) to 5.1 min (40 atoms, 60 k-points) on 16 vCPUs, summing to 18 min.", "phono3py and FourPhonon, phonon Boltzmann transport with three-phonon scattering and randomly sampled four-phonon processes, after a fit of force constants to given forces (8 atoms, 1,210 three-phonon q-points): 2.1 min on 16 vCPUs (AMD EPYC).", "Together these used 19 vCPU-hours and 18 s of an H100."]}}